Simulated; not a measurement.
{"formula": "Tl3MnCl5", "space_group": "I4/mcm", "property": "magnetic ordering temperature, exchange couplings and magnons", "method": {"name": "r²SCAN+U+rVV10 (U = 1.7 eV on Mn) fit to collinear orders' energies, with a classical Monte Carlo", "program": "The DFT code and UppASD 6.0.2", "known_error": "On oxides and fluorides with a U it was mostly too low, and came within a quarter of the measured ordering temperature for 7 of 9 in our first test but only 1 of 11 in a second, where it gave 0.1 to 2 times the measured one, and it was far too high for a ferromagnetic iodide."}, "notes": ["The couplings are from the energies of collinear orders, with the relaxed crystal held. 10 runs were made, in cells of up to 36 atoms. The k-meshes have 8 to 16 points.", "The magnons are from linear spin-wave theory without anisotropy.", "The Curie–Weiss temperature is much rougher than an ordering temperature, and can have the wrong sign where couplings compete.", "A coupling's neighbours are the number of such pairs that an atom of its first site has, on average.", "With the same couplings, quantum spins S would have mean-field and Curie–Weiss temperatures (S + 1)/S times as large as these classical ones.", "With a U the couplings and magnons may still be too strong. Classical spins order too low, which can hide that in the temperature.", "The values leave out spin–orbit coupling.", "The remaining notes are on the crystal's structure and ground state.", "In our tests on five chlorides and bromides, the gap in r²SCAN with a U was up to 1.5 eV too narrow.", "With spin–orbit coupling a gap in r²SCAN+U+rVV10 is usually too narrow, so it needn't be nearer the real one than the gap without.", "r²SCAN+U+rVV10 can choose the wrong magnetic order, or give one to a crystal that really has none."], "values": {"neel_temperature_K": 5.1, "mean_field_temperature_K": 7.5, "curie_weiss_temperature_K": -7.5, "model_keeps_the_order": true, "magnon_bandwidth_meV": 0.78, "fastest_magnon_speed_km_per_s": 0.44, "slowest_magnon_speed_km_per_s": 0.34, "mean_spins_with_what_they_induce_μB": {"Mn": 5.0}, "chief_couplings": [{"pair": "Mn–Mn", "distance_Å": 5.78, "neighbours": 4, "spins": "opposed", "J_meV": -0.41}, {"pair": "Mn–Mn", "distance_Å": 7.46, "neighbours": 2, "spins": "opposed", "J_meV": -0.15}]}, "structure": {"cell": {"a": 8.175, "c": 14.925}, "sites": [["Tl", "4a", 0, 0, 0.25], ["Tl", "8h", 0.1542, 0.6542, 0], ["Mn", "4b", 0, 0.5, 0.25], ["Cl", "4c", 0, 0, 0], ["Cl", "16l", 0.161, 0.661, 0.347]], "relaxed_in": "r²SCAN+U+rVV10 (U = 1.7 eV on Mn)", "starting_structure": "a calculated one from the Alexandria database"}, "ground_state": {"method": "r²SCAN+U+rVV10", "program": "dft", "energy_above_hull_meV_per_atom": 27, "magnetic_order": "antiferromagnetic"}, "notes_on_the_results": {"notes": ["They are fitted to E = −Σ J e·e over pairs of unit vectors, so a positive J favours parallel spins. There are 3 couplings, out to 8.2 Å, which take in those of longer bonds. Of the couplings, 1 is too small to tell from none, and taken as none. The fit misses the energies by 0.02 meV per spin, where those energies span 2.0 meV per spin.", "All of one atom's couplings add up to: Mn +1.94 meV. In such a sum each counts as positive where it favours this order. In the model, parallel spins lie 1.9 meV per spin above this order, with the structure held.", "In the model this order is stable against every small turn, so no spiral, canting or other order lies lower."]}, "run_times": {"this_property": ["r²SCAN+U+rVV10 single point, 2 runs (18 atoms, 16 k-points, spin-polarised): 25 to 29 s each on 4 vCPUs (Intel Xeon).", "r²SCAN+U+rVV10 single point, 8 runs (36 atoms, spin-polarised): from 9 s to 26 s (both of those: 8 k-points) on 16 vCPUs (Intel Xeon), summing to 2.6 min.", "UppASD, classical Heisenberg Monte Carlo temperature scan with the model's ground state and spin waves (2 spins and 6 couplings per cell, supercells of some thousands of spins): 16 s on 16 vCPUs (Intel Xeon).", "Together these used 49 vCPU-minutes."]}}